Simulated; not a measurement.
{"material": "amorphous Al₀.₈Pr₀.₂O₁.₅ on Si", "family": "amorphous insulators on silicon, germanium and other cubic channels", "design": {"channel": "Si", "host": "Al", "guest": "Pr", "share": 0.2, "nitrogen": 0}, "what": "one periodic stack of amorphous Al₀.₈Pr₀.₂O₁.₅ and Si(001), with two interfaces", "formula": "Al40Pr10O91Si88", "method": "A stack is periodic, with two abrupt interfaces on Si(001), and has no native oxide, interlayer, hydrogen or fixed charge. The insulator has just enough extra anions to take the electrons of the faces' cut bonds. The insulator was melted and quenched between the faces by the learned potential PET-MAD, with every mass set to 25 u, under restraints that keep the channel whole, its back bonds free of anions, the anions apart and the film unpolarised. Then r²SCAN relaxed it for up to about eight steps at one k-point, with the channel's inner planes held, and lined up the two sides by the potentials at their atoms. The insulator's edges are medians over 6 cells of the glass alone, which PET-MAD quenched and r²SCAN relaxed. They are from PBE0 with 1/ε∞ of exact exchange, in one snapshot of PET-MAD's zero-point and 300 K vibrations. The channel's edges are HSE06's at r²SCAN's lattice, with the valence edge raised as spin–orbit coupling raises r²SCAN's. The code is our DFT code, but for the channel's lattice and spin–orbit shift and the glass's ε∞, which are VASP's.", "check_against_measurements": {"summary": "This method failed its check, against internal photoemission from one group on 12 channels and photoemission from seven groups on silicon. Between channels, a change in the insulator's conduction edge over the channel's valence edge was 0.68 eV off (root mean square), where 0.5 was allowed and predicting no change gives 0.70. A change of insulator was 0.69 eV off for electrons, against 0.64, and 0.87 for holes, against 0.92. Without silica, both were about twice as far off as predicting no change. Against internal photoemission, the conduction edges of insulators other than silica lay 0.5 eV too low on silicon, on average, and 0.5 eV too high on germanium. Barriers for holes were 0.7 eV too high on average, and Al₂O₃'s and HfO₂'s on silicon 0.9 to 2.3 eV too high. Nine of the alloy channels weren't compared, SiGe among them. The channel's gap, which the barrier for electrons subtracts, is unchecked, as are the density, the permittivity and the bonds.", "properties": {}}, "known_limit": "Where our DFT code holds a lanthanide's 4f shell in the core, it uses pslibrary's PAW files with an added f projector. That projector was set by agreement with VASP, so a repeat in VASP isn't wholly independent.", "caveats": ["The potential feels no long-range field, and it sets where the ions near the interface end up, and so the interface's dipole. Melting eight pairs again in r²SCAN moved their mean barriers by up to 0.7 eV, and the standard errors leave that out.", "A stack has a gap if r²SCAN gives it over 0.3 eV at its one k-point. The others are averaged in, and the mean is unsound if they are the majority.", "The learned potential treated Pr as La. DFT has Pr with its 4f shell in the core, so the edges leave out any 4f levels.", "By our own rule, a cell is partly crystallised if its cations' strongest Bragg peak is over half a perfect crystal's. Glassy ones have 0.15 to 0.4 of it, and some lie between.", "The hybrid's gaps of these glasses can miss those of real films by about 2 eV either way. Silica's is 9.9 eV against a measured 8.9 (Afanas'ev and Stesmans, 2000)."], "why_null": "On silicon, melts by this potential put the conduction edges of Al₂O₃, AlN and ZrO₂ 0.9 to 1.7 eV below those from internal photoemission, so such melts' barriers are left null where the cations are mostly Al or mostly Zr.", "against_photoemission": "This very pair wasn't compared. In the check's Al₂O₃ on Si, the insulator's conduction edge over the channel's valence edge is 1.37 eV below the median of 4 series of measurements (whose values span 0.6 eV), and the barrier for holes is 1.87 eV above the median of 6 series of measurements (whose values span 1.0 eV). This design may miss by another amount.", "this_stack": {"electron_barrier_ev": null, "hole_barrier_ev": null, "r2scan_gap_at_one_k_point_ev": 1.198}, "mean_of_all_stacks": {"electron_barrier_ev": null, "hole_barrier_ev": null, "percent_with_a_gap": 100.0}, "partly_crystallised": false, "strongest_bragg_peak_of_the_cations": 0.146, "mean_atom_of_the_channel_faces": {"bonds_to_insulator_anions": 2.0, "bonds_to_insulator_cations": 0.0, "bonds_along_the_face": 0.0, "share_with_under_four_bonds": 0.0}, "largest_force_left_ev_angstrom": 0.112, "quench_ps": 14.1, "structure_from_learned_potential": {"lattice_angstrom": [[10.88, 0.0, 0.0], [0.0, 10.88, 0.0], [0.0, 0.0, 31.332]], "sites_fractional": [["Si", 0.9742, 0.9938, 0.4293], ["Si", 0.2662, 0.2868, 0.4323], ["Si", 0.9753, 0.4921, 0.4375], ["Si", 0.2778, 0.7885, 0.4365], ["Si", 0.4943, 0.9892, 0.4388], ["Si", 0.7793, 0.2706, 0.4341], ["Si", 0.4808, 0.486, 0.4378], ["Si", 0.7692, 0.7787, 0.4322], ["Si", 0.1235, 0.3923, 0.3911], ["Si", 0.3783, 0.1312, 0.3952], ["Si", 0.1296, 0.8841, 0.3921], ["Si", 0.3782, 0.634, 0.3944], ["Si", 0.626, 0.3784, 0.3947], ["Si", 0.8732, 0.1336, 0.3862], ["Si", 0.6282, 0.8868, 0.3904], ["Si", 0.8743, 0.6305, 0.3917], ["Si", 0.0075, 0.2571, 0.3468], ["Si", 0.2543, 0.0077, 0.3485], ["Si", 0.0045, 0.7529, 0.3487], ["Si", 0.254, 0.5101, 0.3481], ["Si", 0.5035, 0.2517, 0.3495], ["Si", 0.7503, 0.0043, 0.3453], ["Si", 0.5043, 0.7528, 0.3486], ["Si", 0.749, 0.5021, 0.3488], ["Si", 0.125, 0.125, 0.3038], ["Si", 0.375, 0.375, 0.3038], ["Si", 0.125, 0.625, 0.3038], ["Si", 0.375, 0.875, 0.3038], ["Si", 0.625, 0.125, 0.3038], ["Si", 0.875, 0.375, 0.3038], ["Si", 0.625, 0.625, 0.3038], ["Si", 0.875, 0.875, 0.3038], ["Si", 0.0, 0.0, 0.2604], ["Si", 0.25, 0.25, 0.2604], ["Si", 0.0, 0.5, 0.2604], ["Si", 0.25, 0.75, 0.2604], ["Si", 0.5, 0.0, 0.2604], ["Si", 0.75, 0.25, 0.2604], ["Si", 0.5, 0.5, 0.2604], ["Si", 0.75, 0.75, 0.2604], ["Si", 0.125, 0.375, 0.217], ["Si", 0.375, 0.125, 0.217], ["Si", 0.125, 0.875, 0.217], ["Si", 0.375, 0.625, 0.217], ["Si", 0.625, 0.375, 0.217], ["Si", 0.875, 0.125, 0.217], ["Si", 0.625, 0.875, 0.217], ["Si", 0.875, 0.625, 0.217], ["Si", 0.0, 0.25, 0.1736], ["Si", 0.25, 0.0, 0.1736], ["Si", 0.0, 0.75, 0.1736], ["Si", 0.25, 0.5, 0.1736], ["Si", 0.5, 0.25, 0.1736], ["Si", 0.75, 0.0, 0.1736], ["Si", 0.5, 0.75, 0.1736], ["Si", 0.75, 0.5, 0.1736], ["Si", 0.125, 0.125, 0.1302], ["Si", 0.375, 0.375, 0.1302], ["Si", 0.125, 0.625, 0.1302], ["Si", 0.375, 0.875, 0.1302], ["Si", 0.625, 0.125, 0.1302], ["Si", 0.875, 0.375, 0.1302], ["Si", 0.625, 0.625, 0.1302], ["Si", 0.875, 0.875, 0.1302], ["Si", 0.9991, 0.0025, 0.0856], ["Si", 0.2563, 0.2435, 0.0864], ["Si", 0.0018, 0.4974, 0.0858], ["Si", 0.2501, 0.75, 0.0861], ["Si", 0.4983, 0.0007, 0.0853], ["Si", 0.7519, 0.2464, 0.0861], ["Si", 0.5009, 0.4986, 0.09], ["Si", 0.7537, 0.7424, 0.0875], ["Si", 0.1269, 0.3654, 0.0447], ["Si", 0.3804, 0.1255, 0.0378], ["Si", 0.1309, 0.8797, 0.0422], ["Si", 0.3773, 0.6164, 0.0466], ["Si", 0.6175, 0.371, 0.047], ["Si", 0.8674, 0.1212, 0.0396], ["Si", 0.6188, 0.8605, 0.047], ["Si", 0.8753, 0.617, 0.0409], ["Si", 0.0222, 0.227, 1.0], ["Si", 0.2353, 0.0204, 0.9944], ["Si", 0.978, 0.7782, 0.0037], ["Si", 0.2717, 0.4738, 0.005], ["Si", 0.4869, 0.2785, 0.9965], ["Si", 0.7504, 0.964, 0.0024], ["Si", 0.5164, 0.718, 0.0022], ["Si", 0.7214, 0.5012, 0.0018], ["Pr", 0.1094, 0.2388, 0.6724], ["Al", 0.9383, 0.5007, 0.7107], ["O", 0.9739, 0.5431, 0.9116], ["O", 0.9665, 0.5873, 0.662], ["Al", 0.1277, 0.6969, 0.8434], ["Al", 0.169, 0.2677, 0.5284], ["O", 0.9217, 0.5311, 0.5738], ["O", 0.0038, 0.8366, 0.6609], ["O", 0.8064, 0.1551, 0.919], ["Al", 0.8994, 0.5695, 0.8066], ["O", 0.1848, 0.3961, 0.8887], ["O", 0.3746, 0.3822, 0.4468], ["O", 0.0601, 0.4006, 0.7203], ["O", 0.4928, 0.7386, 0.6198], ["O", 0.7884, 0.8147, 0.7092], ["O", 0.7101, 0.5216, 0.6337], ["Al", 0.1013, 0.6195, 0.934], ["Al", 0.1286, 0.0572, 0.5645], ["Pr", 0.6089, 0.7949, 0.7584], ["O", 0.5692, 0.3686, 0.5593], ["O", 0.6503, 0.0351, 0.758], ["O", 0.0338, 0.1823, 0.5436], ["O", 0.2784, 0.9992, 0.9451], ["Al", 0.2617, 0.3058, 0.8516], ["Al", 0.3565, 0.6945, 0.651], ["O", 0.7649, 0.1951, 0.4785], ["Al", 0.1113, 0.6829, 0.6634], ["Pr", 0.4763, 0.863, 0.8949], ["O", 0.9458, 0.0398, 0.7531], ["O", 0.7026, 0.2617, 0.6266], ["O", 0.5943, 0.0403, 0.8772], ["O", 0.1347, 0.4013, 0.5597], ["O", 0.7458, 0.4306, 0.9551], ["Al", 0.0377, 0.4414, 0.8747], ["Al", 0.9837, 0.6263, 0.5319], ["O", 0.6292, 0.618, 0.9856], ["O", 0.2418, 0.7073, 0.8046], ["O", 0.6172, 0.8697, 0.55], ["O", 0.5476, 0.3908, 0.6852], ["O", 0.2726, 0.9035, 0.8656], ["O", 0.6313, 0.6234, 0.5572], ["Al", 0.4261, 0.2778, 0.7005], ["Al", 0.6991, 0.2828, 0.57], ["Pr", 0.4221, 0.2158, 0.5956], ["Al", 0.9619, 0.1974, 0.907], ["O", 0.4317, 0.6418, 0.6962], ["O", 0.7617, 0.9893, 0.6404], ["O", 0.0661, 0.0875, 0.8872], ["O", 0.5659, 0.248, 0.954], ["Al", 0.2218, 0.0362, 0.8936], ["O", 0.886, 0.8739, 0.4515], ["O", 0.9919, 0.2802, 0.9533], ["Al", 0.937, 0.9087, 0.51], ["Al", 0.489, 0.5105, 0.7189], ["O", 0.8279, 0.4289, 0.8012], ["O", 0.131, 0.6642, 0.5547], ["Al", 0.7102, 0.4226, 0.7607], ["Pr", 0.9841, 0.8221, 0.7448], ["O", 0.4953, 0.013, 0.6118], ["O", 0.2147, 0.5446, 0.9641], ["O", 0.5568, 0.1501, 0.6762], ["Al", 0.6329, 0.6577, 0.6128], ["O", 0.7798, 0.7341, 0.6198], ["O", 0.4027, 0.151, 0.7387], ["O", 0.1734, 0.3027, 0.8044], ["O", 0.6553, 0.2913, 0.7863], ["O", 0.4471, 0.7652, 0.9606], ["Al", 0.7938, 0.2949, 0.8323], ["Al", 0.8903, 0.161, 0.5132], ["O", 0.1214, 0.1174, 0.9911], ["O", 0.087, 0.9163, 0.5383], ["O", 0.9142, 0.607, 0.7533], ["O", 0.1919, 0.2569, 0.4756], ["Al", 0.2219, 0.54, 0.5773], ["O", 0.6813, 0.3199, 0.8731], ["O", 0.4706, 0.8398, 0.8149], ["Al", 0.8284, 0.8558, 0.6571], ["O", 0.6729, 0.9794, 0.9588], ["O", 0.2371, 0.8059, 0.6529], ["O", 0.3707, 0.5182, 0.5612], ["O", 0.2136, 0.7532, 0.481], ["O", 0.3347, 0.8531, 0.5604], ["O", 0.2384, 0.9674, 0.7809], ["O", 0.5544, 0.6489, 0.8911], ["Al", 0.7025, 0.2885, 0.9275], ["O", 0.2281, 0.5895, 0.6323], ["O", 0.0029, 0.5503, 0.4842], ["Pr", 0.7496, 0.634, 0.9112], ["Al", 0.3104, 0.8541, 0.8127], ["Al", 0.3106, 0.008, 0.7333], ["Al", 0.1406, 0.9343, 0.6558], ["Al", 0.658, 0.0181, 0.527], ["O", 0.3208, 0.2663, 0.6575], ["O", 0.3735, 0.4057, 0.7348], ["O", 0.2597, 0.1557, 0.5546], ["O", 0.5276, 0.529, 0.4839], ["O", 0.117, 0.0487, 0.6188], ["O", 0.7932, 0.4134, 0.709], ["O", 0.8643, 0.87, 0.9914], ["O", 0.5621, 0.0289, 0.4826], ["Pr", 0.5218, 0.1973, 0.8325], ["Al", 0.9722, 0.3663, 0.5767], ["O", 0.6384, 0.1321, 0.5665], ["O", 0.7937, 0.8722, 0.8901], ["O", 0.4061, 0.3782, 0.8511], ["O", 0.1991, 0.6588, 0.8914], ["O", 0.8128, 0.6631, 0.8403], ["Pr", 0.0731, 0.1191, 0.8075], ["Al", 0.2083, 0.7996, 0.5338], ["O", 0.6958, 0.7371, 0.4743], ["O", 0.8832, 0.3752, 0.4462], ["O", 0.6095, 0.5489, 0.7538], ["O", 0.0343, 0.7421, 0.9583], ["Al", 0.7995, 0.0382, 0.7785], ["Al", 0.858, 0.8207, 0.8425], ["Al", 0.8582, 0.5879, 0.6216], ["O", 0.1843, 0.0247, 0.6994], ["O", 0.3816, 0.3854, 0.9814], ["Al", 0.6452, 0.0893, 0.6299], ["O", 0.0488, 0.5487, 0.829], ["O", 0.7965, 0.8814, 0.7962], ["O", 0.2985, 0.1524, 0.8639], ["O", 0.881, 0.758, 0.5305], ["Al", 0.7077, 0.7442, 0.5286], ["O", 0.9426, 0.3114, 0.8654], ["O", 0.4486, 0.9245, 0.7216], ["Al", 0.5162, 0.5084, 0.5383], ["Al", 0.7273, 0.0137, 0.9074], ["Pr", 0.2017, 0.5062, 0.7626], ["O", 0.016, 0.8088, 0.8315], ["Al", 0.4765, 0.8745, 0.5838], ["O", 0.8233, 0.0118, 0.5297], ["Al", 0.6957, 0.3817, 0.6638], ["Pr", 0.3807, 0.5263, 0.9042], ["O", 0.9904, 0.0534, 0.4774], ["O", 0.9798, 0.3297, 0.6296], ["Al", 0.5367, 0.0613, 0.7214], ["O", 0.3869, 0.8869, 0.4488], ["O", 0.1331, 0.6693, 0.7181], ["O", 0.8353, 0.1408, 0.8201], ["O", 0.8455, 0.2985, 0.5482]]}, "structure_after_r2scan": {"lattice_angstrom": [[10.88, 0.0, 0.0], [0.0, 10.88, 0.0], [0.0, 0.0, 31.332]], "sites_fractional": [["Si", 0.9723, 0.9898, 0.4284], ["Si", 0.2652, 0.284, 0.4317], ["Si", 0.9739, 0.4889, 0.4363], ["Si", 0.275, 0.7859, 0.4356], ["Si", 0.4914, 0.9857, 0.4379], ["Si", 0.7786, 0.2674, 0.4326], ["Si", 0.4799, 0.4821, 0.4371], ["Si", 0.767, 0.7747, 0.4309], ["Si", 0.1234, 0.3905, 0.3909], ["Si", 0.3771, 0.1291, 0.395], ["Si", 0.1286, 0.8827, 0.3914], ["Si", 0.3773, 0.6316, 0.3946], ["Si", 0.6249, 0.3764, 0.3943], ["Si", 0.8725, 0.1308, 0.3853], ["Si", 0.6267, 0.8853, 0.39], ["Si", 0.8734, 0.6278, 0.391], ["Si", 0.007, 0.256, 0.3465], ["Si", 0.2539, 0.0065, 0.3481], ["Si", 0.0033, 0.7519, 0.3481], ["Si", 0.2537, 0.5088, 0.3478], ["Si", 0.5022, 0.2503, 0.349], ["Si", 0.7489, 0.0024, 0.3448], ["Si", 0.5027, 0.7512, 0.3483], ["Si", 0.748, 0.5, 0.3481], ["Si", 0.125, 0.125, 0.3038], ["Si", 0.375, 0.375, 0.3038], ["Si", 0.125, 0.625, 0.3038], ["Si", 0.375, 0.875, 0.3038], ["Si", 0.625, 0.125, 0.3038], ["Si", 0.875, 0.375, 0.3038], ["Si", 0.625, 0.625, 0.3038], ["Si", 0.875, 0.875, 0.3038], ["Si", 0.0, 0.0, 0.2604], ["Si", 0.25, 0.25, 0.2604], ["Si", 0.0, 0.5, 0.2604], ["Si", 0.25, 0.75, 0.2604], ["Si", 0.5, 0.0, 0.2604], ["Si", 0.75, 0.25, 0.2604], ["Si", 0.5, 0.5, 0.2604], ["Si", 0.75, 0.75, 0.2604], ["Si", 0.125, 0.375, 0.217], ["Si", 0.375, 0.125, 0.217], ["Si", 0.125, 0.875, 0.217], ["Si", 0.375, 0.625, 0.217], ["Si", 0.625, 0.375, 0.217], ["Si", 0.875, 0.125, 0.217], ["Si", 0.625, 0.875, 0.217], ["Si", 0.875, 0.625, 0.217], ["Si", 0.0, 0.25, 0.1736], ["Si", 0.25, 0.0, 0.1736], ["Si", 0.0, 0.75, 0.1736], ["Si", 0.25, 0.5, 0.1736], ["Si", 0.5, 0.25, 0.1736], ["Si", 0.75, 0.0, 0.1736], ["Si", 0.5, 0.75, 0.1736], ["Si", 0.75, 0.5, 0.1736], ["Si", 0.125, 0.125, 0.1302], ["Si", 0.375, 0.375, 0.1302], ["Si", 0.125, 0.625, 0.1302], ["Si", 0.375, 0.875, 0.1302], ["Si", 0.625, 0.125, 0.1302], ["Si", 0.875, 0.375, 0.1302], ["Si", 0.625, 0.625, 0.1302], ["Si", 0.875, 0.875, 0.1302], ["Si", 1.0, 0.0022, 0.0856], ["Si", 0.2558, 0.2433, 0.0859], ["Si", 0.002, 0.4972, 0.0855], ["Si", 0.25, 0.7502, 0.0861], ["Si", 0.4986, 0.0006, 0.0854], ["Si", 0.7519, 0.2464, 0.086], ["Si", 0.5, 0.4992, 0.0897], ["Si", 0.7544, 0.7411, 0.0874], ["Si", 0.1255, 0.3645, 0.0439], ["Si", 0.3799, 0.1243, 0.037], ["Si", 0.1308, 0.8795, 0.0419], ["Si", 0.3763, 0.6174, 0.0459], ["Si", 0.6172, 0.3709, 0.0466], ["Si", 0.8684, 0.1207, 0.0396], ["Si", 0.62, 0.8609, 0.0475], ["Si", 0.8755, 0.6159, 0.0398], ["Si", 0.0218, 0.2245, 0.9992], ["Si", 0.2342, 0.0195, 0.9935], ["Si", 0.9787, 0.7779, 0.0031], ["Si", 0.2706, 0.4736, 0.0047], ["Si", 0.4856, 0.2795, 0.9964], ["Si", 0.7531, 0.9628, 0.003], ["Si", 0.5168, 0.7209, 0.0025], ["Si", 0.719, 0.5021, 0.001], ["Pr", 0.1036, 0.2325, 0.6715], ["Al", 0.9325, 0.4942, 0.7102], ["O", 0.9691, 0.5445, 0.9113], ["O", 0.962, 0.5819, 0.6617], ["Al", 0.1203, 0.6924, 0.8426], ["Al", 0.1668, 0.2638, 0.5278], ["O", 0.9173, 0.526, 0.5729], ["O", 1.0, 0.8318, 0.6611], ["O", 0.8003, 0.151, 0.9174], ["Al", 0.8915, 0.5637, 0.8065], ["O", 0.176, 0.3891, 0.8879], ["O", 0.3739, 0.3783, 0.4466], ["O", 0.0542, 0.3933, 0.7194], ["O", 0.489, 0.7327, 0.6178], ["O", 0.7832, 0.8064, 0.7076], ["O", 0.7054, 0.5159, 0.6331], ["Al", 0.0989, 0.6179, 0.9336], ["Al", 0.1239, 0.0533, 0.5639], ["Pr", 0.6004, 0.7942, 0.7561], ["O", 0.5614, 0.3615, 0.56], ["O", 0.6504, 0.0296, 0.7537], ["O", 0.0307, 0.1784, 0.5423], ["O", 0.2762, 0.9944, 0.9438], ["Al", 0.2534, 0.3, 0.8508], ["Al", 0.3533, 0.692, 0.65], ["O", 0.7631, 0.1923, 0.477], ["Al", 0.1081, 0.6767, 0.6632], ["Pr", 0.4655, 0.8581, 0.8939], ["O", 0.9442, 0.0292, 0.7523], ["O", 0.7024, 0.2577, 0.626], ["O", 0.5853, 0.0336, 0.8781], ["O", 0.1304, 0.3979, 0.5586], ["O", 0.7399, 0.4331, 0.9533], ["Al", 0.0295, 0.438, 0.8752], ["Al", 0.9796, 0.6211, 0.5311], ["O", 0.6287, 0.6208, 0.985], ["O", 0.2323, 0.7026, 0.8032], ["O", 0.6138, 0.863, 0.5484], ["O", 0.5427, 0.3854, 0.6859], ["O", 0.2644, 0.8985, 0.864], ["O", 0.6287, 0.6165, 0.5562], ["Al", 0.4158, 0.28, 0.6998], ["Al", 0.6955, 0.2791, 0.5696], ["Pr", 0.4202, 0.2058, 0.5955], ["Al", 0.9558, 0.1932, 0.9063], ["O", 0.4332, 0.6427, 0.6948], ["O", 0.7612, 0.9844, 0.6392], ["O", 0.0609, 0.0843, 0.8855], ["O", 0.5622, 0.2488, 0.9532], ["Al", 0.2167, 0.0315, 0.8929], ["O", 0.8845, 0.8693, 0.4502], ["O", 0.9846, 0.2765, 0.9527], ["Al", 0.9331, 0.904, 0.5093], ["Al", 0.4839, 0.5096, 0.7183], ["O", 0.8206, 0.4234, 0.8006], ["O", 0.1266, 0.6593, 0.5538], ["Al", 0.7019, 0.417, 0.7605], ["Pr", 0.975, 0.8121, 0.7436], ["O", 0.4933, 0.005, 0.6094], ["O", 0.2131, 0.5412, 0.963], ["O", 0.5515, 0.1444, 0.6724], ["Al", 0.6299, 0.6521, 0.6116], ["O", 0.7768, 0.728, 0.6188], ["O", 0.3996, 0.1502, 0.7365], ["O", 0.1674, 0.2965, 0.8031], ["O", 0.6487, 0.2846, 0.7862], ["O", 0.4483, 0.7724, 0.9614], ["Al", 0.7877, 0.2885, 0.831], ["Al", 0.8865, 0.1562, 0.512], ["O", 0.1215, 0.1171, 0.9878], ["O", 0.0824, 0.912, 0.5378], ["O", 0.909, 0.5999, 0.7531], ["O", 0.1914, 0.2531, 0.475], ["Al", 0.2184, 0.5356, 0.5763], ["O", 0.6751, 0.3128, 0.8723], ["O", 0.4633, 0.8339, 0.813], ["Al", 0.8252, 0.8496, 0.656], ["O", 0.6731, 0.9793, 0.9599], ["O", 0.2329, 0.8016, 0.6529], ["O", 0.3667, 0.5162, 0.5597], ["O", 0.209, 0.751, 0.48], ["O", 0.33, 0.8477, 0.5593], ["O", 0.2342, 0.9646, 0.7794], ["O", 0.5431, 0.6472, 0.8916], ["Al", 0.6996, 0.2869, 0.927], ["O", 0.2253, 0.5861, 0.6314], ["O", 0.9997, 0.546, 0.4833], ["Pr", 0.7427, 0.6364, 0.9115], ["Al", 0.3034, 0.8487, 0.8112], ["Al", 0.3073, 0.0068, 0.732], ["Al", 0.136, 0.9298, 0.6552], ["Al", 0.6543, 0.0128, 0.5263], ["O", 0.3131, 0.2646, 0.6564], ["O", 0.3636, 0.4089, 0.7333], ["O", 0.2559, 0.1518, 0.5549], ["O", 0.5283, 0.5223, 0.4834], ["O", 0.1095, 0.0437, 0.6181], ["O", 0.7871, 0.4075, 0.7089], ["O", 0.8656, 0.8694, 0.9896], ["O", 0.5587, 0.0251, 0.482], ["Pr", 0.5158, 0.1973, 0.8354], ["Al", 0.9687, 0.3614, 0.5755], ["O", 0.6363, 0.1276, 0.5659], ["O", 0.7838, 0.8661, 0.8893], ["O", 0.3972, 0.3735, 0.851], ["O", 0.1958, 0.6532, 0.8899], ["O", 0.8054, 0.6572, 0.8401], ["Pr", 0.0685, 0.1103, 0.8072], ["Al", 0.2033, 0.7949, 0.5329], ["O", 0.6937, 0.7323, 0.4729], ["O", 0.8825, 0.3715, 0.445], ["O", 0.6039, 0.5459, 0.7536], ["O", 0.0387, 0.7434, 0.958], ["Al", 0.7966, 0.0321, 0.7766], ["Al", 0.8487, 0.8149, 0.8414], ["Al", 0.8544, 0.5814, 0.621], ["O", 0.1816, 0.0238, 0.6978], ["O", 0.3807, 0.3865, 0.9804], ["Al", 0.6445, 0.0835, 0.6279], ["O", 0.0419, 0.5432, 0.8287], ["O", 0.7871, 0.8751, 0.7948], ["O", 0.2934, 0.1466, 0.8624], ["O", 0.8769, 0.7526, 0.5293], ["Al", 0.704, 0.7371, 0.5272], ["O", 0.9335, 0.3089, 0.8656], ["O", 0.4451, 0.9237, 0.7201], ["Al", 0.5124, 0.5019, 0.5377], ["Al", 0.7199, 0.009, 0.9077], ["Pr", 0.1914, 0.5002, 0.7633], ["O", 0.007, 0.8027, 0.8291], ["Al", 0.4729, 0.8671, 0.5817], ["O", 0.8192, 0.0073, 0.5286], ["Al", 0.6905, 0.3762, 0.6634], ["Pr", 0.3727, 0.5196, 0.9045], ["O", 0.9877, 0.0485, 0.4766], ["O", 0.9753, 0.3253, 0.6282], ["Al", 0.5338, 0.0609, 0.7188], ["O", 0.3846, 0.8832, 0.4484], ["O", 0.1275, 0.6626, 0.7178], ["O", 0.8344, 0.1362, 0.8179], ["O", 0.8413, 0.2937, 0.5473]]}, "definitions": "The barrier for holes is the channel's valence edge less the insulator's, and that for electrons is the insulator's conduction edge less the channel's. By our own rule, the glass's valence edge passes over one filled level for every 20 anions, which in oxides usually puts it 0.2 to 0.7 eV under the highest, and with nitrogen can put it further. Its conduction edge passes over up to as many empty levels that are spread over fewer than ten atoms.", "run_times": ["r²SCAN and HSE06 on the channel's crystal in our DFT code (8 atoms): 26 s on 16 vCPUs (Intel Xeon).", "melt, quench and vibrations of the glass with PET-MAD, 6 runs (115 atoms): 1,001 to 2,831 s each on 4 vCPUs (AMD EPYC, Intel Xeon).", "r²SCAN relaxation of the glass in our DFT code, 6 runs (115 atoms): 110 to 371 s each on 16 vCPUs (AMD EPYC, Intel Xeon).", "levels of the glass in our DFT code, once with HSE06 and twice with dielectric-dependent PBE0, 6 runs (115 atoms): 184 to 453 s each on 16 vCPUs (AMD EPYC, Intel Xeon).", "melt and quench of the insulator on the channel with PET-MAD, 10 runs (229 atoms): 848 to 2,642 s each on 16 vCPUs (AMD EPYC).", "r²SCAN relaxation of the stack in our DFT code, 10 runs (229 atoms): 116 to 246 s each on 16 vCPUs (AMD EPYC, Intel Xeon)."]}